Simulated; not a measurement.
{"formula": "TlBiF4", "space_group": "P2_1/m", "property": "spin–orbit splittings at the band edges", "method": {"name": "r²SCAN with spin–orbit coupling", "program": "dft", "known_error": "In our tests on 11 semiconductors with no atom heavier than tellurium, r²SCAN's split-off energies were typically 5% under the measured ones (in Carrier and Wei, arXiv:cond-mat/0403409), while its gaps are usually too narrow, and its spin splittings have had only one test against measurement (Sakano et al., arXiv:1205.3005)."}, "notes": ["The bands, and so the gap, were made self-consistent with spin–orbit coupling, with no atom moved.", "The crystal has an inversion, which with time reversal keeps every level twofold, so no band's spins are split.", "Coordinates of k are in the reciprocal axes of the conventional cell.", "The remaining notes are on the crystal's structure and ground state.", "Without spin–orbit coupling, the gap in r²SCAN of a compound of Pb, Bi or Po can be far wider than the real one, as it is in PbTe and Bi₂Te₃.", "With spin–orbit coupling a gap in r²SCAN is usually too narrow, so it needn't be nearer the real one than the gap without."], "values": {"r²SCAN_gap_without_the_coupling_eV": 4.21, "r²SCAN_gap_with_the_coupling_eV": 3.7, "valence_top_at": "near k = (0, 0.33, 0.5)", "conduction_bottom_at": "zone-boundary point k = (0.5, 0, 0)", "valence_spin_splitting_meV": 0, "valence_spin_splitting_coefficient_α_eV_Å": 0, "conduction_spin_splitting_meV": 0, "conduction_spin_splitting_coefficient_α_eV_Å": 0}, "structure": {"cell": {"a": 6.321, "b": 3.726, "c": 8.386, "beta": 97.01}, "sites": [["Tl", "2e", 0.2464, 0.25, 0.1037], ["Bi", "2e", 0.2608, 0.25, 0.6112], ["F", "2e", 0.4714, 0.25, 0.8502], ["F", "2e", 0.4804, 0.25, 0.3872], ["F", "2e", 0.8448, 0.25, 0.2485], ["F", "2e", 0.8786, 0.25, 0.5767]], "relaxed_in": "r²SCAN", "starting_structure": "a calculated one from the Materials Project"}, "ground_state": {"method": "r²SCAN", "program": "dft", "energy_above_hull_meV_per_atom": 0, "magnetic_order": "none"}, "notes_on_the_results": {"notes": ["Without the coupling, neither edge is a threefold level that lies clear of the other bands, so no split-off energy is given."]}, "run_times": {"this_property": ["r²SCAN+SOC single point with band energies (12 atoms, 48 k-points, with a search for the band edges over many further k-points): 10 s on 16 vCPUs (AMD EPYC)."]}}